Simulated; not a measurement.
{"formula": "MgAg3Zn3", "space_group": "P6_3/m", "property": "Bader charges", "method": {"name": "r²SCAN, with Bader's analysis of the density", "program": "our DFT code", "known_error": "In our tests on over 100 crystals, our DFT code's and VASP's mean charges of an element differed by 0.01 e in the median, and by about 0.3 e at most, in perchlorates, where our DFT code's match a calculation with all the electrons."}, "notes": ["A Bader charge is not an oxidation state: in a salt it's usually smaller, and in an alloy it also counts how the atoms share the space.", "Our own script averages the atoms' charges, and gives any maximum of the density on a bond between two like atoms of a non-metal or metalloid to those atoms.", "Electrons between the atoms, as in an electride, count as an atom's unless the density has a maximum there."], "values": {"mean_charges_e": {"Mg": 1.57, "Ag": -0.6, "Zn": 0.07}, "mean_basin_volumes_Å3": {"Mg": 6.0, "Ag": 20.6, "Zn": 14.6}}, "structure": {"cell": {"a": 7.537, "c": 4.538}, "sites": [["Mg", "2c", "1/3", "2/3", 0.25], ["Ag", "6h", 0.4568, 0.0891, 0.25], ["Zn", "6h", 0.0355, 0.8093, 0.25]], "relaxed_in": "r²SCAN", "starting_structure": "a calculated one from the Alexandria database"}, "ground_state": {"method": "r²SCAN", "program": "our DFT code", "energy_above_hull_meV_per_atom": 18, "magnetic_order": "none"}, "run_times": {"this_property": ["Our DFT code, r²SCAN single point with Bader charges (14 atoms, 539 k-points): 12 s on 16 vCPUs (AMD EPYC)."]}}